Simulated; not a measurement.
{"formula": "Rb2BaLaF8", "space_group": "I-4m2", "property": "relaxed structure and formation energy", "method": {"name": "r²SCAN", "program": "dft", "known_error": "On oxides and halides in our tests, it missed measured formation enthalpies by 0.07 eV per atom and volumes by 1% on average. Its competing phases and elements may have used any of our builds. Put on one zero, their energies agreed within 0.13 meV per atom in nine of ten, but about one magnetic run in fifty ended in another state."}, "notes": ["A learned potential took the relaxation's first steps, and DFT finished it. No distortion of lower symmetry was looked for, except any that an order of spins or orbitals brings, so the crystal may be unstable against one.", "The hull is built from a list of measured and predicted phases of these elements, in the same method. Most of those were relaxed by a learned potential and then loosely by DFT, which in a few left the potential's cell as it was.", "The states at the Fermi level are averaged over about 0.1 eV.", "A label such as Rb1 counts that element's sites, in the structure's order.", "The formation energy is relative to bcc Rb, bcc Ba, double hcp La and F₂ molecules.", "Our list of phases has no other structure of this formula, so none was compared.", "r²SCAN can give a metal moments that are too large, or that the real one lacks, and can choose the wrong order."], "caution": "Some of these results are doubtful; see the notes after them.", "structure": {"cell": {"a": 6.259, "c": 12.201}, "sites": [["Rb", "2a", 0, 0, 0], ["Rb", "2c", 0, 0.5, 0.25], ["Ba", "2b", 0, 0, 0.5], ["La", "2d", 0, 0.5, 0.75], ["F", "16j", 0.2108, 0.2663, 0.6324]], "relaxed_in": "r²SCAN", "before_relaxation": {"source": "a calculated one from the Alexandria database", "space_group": "I-4m2", "cell": {"a": 6.355, "c": 12.276}, "sites": [["Rb", "2a", 0, 0, 0], ["Rb", "2c", 0, 0.5, 0.25], ["Ba", "2b", 0, 0, 0.5], ["La", "2d", 0, 0.5, 0.75], ["F", "16j", 0.2093, 0.2681, 0.633]]}}, "values": {"formation_energy_eV_per_atom": -3.479, "energy_above_hull_meV_per_atom": 80, "cohesive_energy_eV_per_atom": 4.69, "band_gap_eV": 0.0, "states_at_fermi_level_per_eV_per_atom": 1.09, "unenhanced_sommerfeld_coefficient_mJ_per_K2_per_mol_of_atoms": 2.57, "density_g_per_cm3": 4.16, "volume_Å3_per_atom": 19.91, "magnetic_order": "ferromagnetic", "kind_of_order_is_decided_in_this_method": false, "net_moment_μB_per_formula_unit": 1.0, "dimensions_of_bonding": 3, "is_polar": false, "nearest_neighbours_Å": {"La–F": 2.44, "Ba–F": 2.67, "Rb–F": 2.83}, "neighbours": {"Rb1": "8 F at 2.83 Å [RbF₈ cube]", "Rb2": "8 F at 2.85 Å [RbF₈ cube]", "Ba": "8 F at 2.67 Å [BaF₈ cube]", "La": "8 F at 2.44 Å [LaF₈ cube]", "F": "1 La at 2.44 Å, 1 Ba at 2.67 Å and 2 Rb at 2.83 and 2.85 Å"}, "lowest_mixture_of_other_formulas": [{"formula": "RbLaF4", "space_group": "Pnma", "share_of_atoms": 0.5, "formation_energy_eV_per_atom": -4.007, "structure_is_from": "the Materials Project"}, {"formula": "BaF2", "space_group": "Fm-3m", "share_of_atoms": 0.25, "formation_energy_eV_per_atom": -4.183, "structure_is_from": "the Materials Project"}, {"formula": "RbF2", "space_group": "I4/mmm", "share_of_atoms": 0.25, "formation_energy_eV_per_atom": -2.038, "structure_is_from": "Alexandria"}], "energy_above_that_mixture_meV_per_atom": 80}, "notes_on_the_results": {"notes": ["Through its 8 F, Ba shares edges with 4 La. Through its 8 F, La shares edges with 4 Ba. That count leaves out Rb.", "The magnetic order is undecided, since the lowest states are too close to rank with confidence.", "Any gap is under 0.05 eV. Its Fermi level lies less than 0.1 eV below a gap of about 7.4 eV, with 1 hole between them for every 12 atoms. The crystal's carriers and moments are those of holes in its anions' p bands. A functional without exact exchange spreads such holes too far, and so can a hybrid on the same symmetric structure. A real crystal would probably trap them, on single anions or in bonds between two, and not be a magnetic metal."]}, "run_times": {"relaxation_and_ground_state": ["The learned potential PET-MAD, first guess at the structure, which DFT may not use (12 atoms): 8 s on 4 vCPUs (AMD EPYC).", "r²SCAN single point, 10 runs (12 atoms): from 11 s (147 k-points, light settings) to 28 s (147 k-points, spin-polarised, light settings) on 4 vCPUs, summing to 3.4 min.", "r²SCAN single point, 3 runs (spin-polarised): from 11 s (24 atoms, 64 k-points, light settings) to 15 s (12 atoms, 392 k-points) on 16 vCPUs (Intel Xeon), summing to 39 s.", "r²SCAN relaxation, 3 runs (12 atoms): from 6 s (144 k-points, 5 steps) to 15 s (200 k-points, spin-polarised, 6 steps) on 16 vCPUs (Intel Xeon), summing to 33 s.", "r²SCAN single point with band energies, 2 runs (12 atoms, 392 k-points, spin-polarised): 14 s (bands at 3 k-points) and 31 s (bands at 100 k-points) on 16 vCPUs (Intel Xeon).", "Together these used 45 vCPU-minutes."]}}